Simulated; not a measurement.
{"formula": "Cs2WO4", "space_group": "Pnma", "property": "surface energy and band edges", "of": {"face": "(1 0 1)", "termination": "O, with O at 1.09 Å beneath it as cut"}, "method": {"name": "r²SCAN on a slab, with HSE06 for the band edges that are marked so", "program": "dft", "known_error": "In our tests on ten faces, ionisation energies were on average 0.4 eV off in HSE06 and 0.8 in r²SCAN, and up to 1.1 and 1.7 too low (MgO), and seven faces' affinities 0.3 and 0.4 eV off on average, and up to 0.9 and 1.2; the surface energy is untested."}, "notes": ["The band edges are the crystal's own, and leave out the face's states in the gap.", "The cut isn't flat, but goes round some atoms.", "The cut breaks 21.0 Cs–O (2.95 to 3.62 Å) bonds per nm², for the two new faces together.", "The slab is bare and stoichiometric. A learned potential (PET-OMat) chose its cut and starting positions, from which r²SCAN relaxed it, with its middle held. A reconstruction may have been missed.", "The values leave out spin–orbit coupling.", "The remaining notes are on the crystal's structure and ground state.", "In a wide-gap oxide of Ti, V, Nb, Ta, Mo or W, the gap in r²SCAN is typically 0 to 15% below the measured edge of absorption, by our tests."], "values": {"surface_energy_J_per_m2": 0.3, "ionisation_energy_eV": 7.02, "electron_affinity_eV": 1.49, "ionisation_energy_hse06_eV": 7.77, "electron_affinity_hse06_eV": 1.37, "gap_at_face_eV": 4.73, "filled_surface_states_above_valence_top_eV": 0.63, "empty_surface_states_below_conduction_bottom_eV": 0.16, "tensile_surface_stress_averaged_over_directions_N_per_m": 0.0, "outer_atoms_move_out_from_slab_middle_A": {"O": -0.31}}, "structure": {"cell": {"a": 8.555, "b": 6.575, "c": 11.686}, "sites": [["Cs", "4c", 0.0084, 0.25, 0.208], ["Cs", "4c", 0.3298, 0.25, 0.9163], ["W", "4c", 0.2767, 0.25, 0.5784], ["O", "4c", 0.2056, 0.25, 0.4348], ["O", "4c", 0.4845, 0.25, 0.5792], ["O", "8d", 0.2056, 0.0281, 0.6489]], "relaxed_in": "r²SCAN", "starting_structure": "a calculated one from the Materials Project", "slab": {"atoms": 84, "thickness_A": 20.7, "surface_cell": {"a": 6.57, "b": 14.48, "gamma": 90.0}}}, "ground_state": {"method": "r²SCAN", "program": "dft", "energy_above_hull_meV_per_atom": 0, "magnetic_order": "none"}, "notes_on_the_results": {"notes": ["Another cut of this face gives 0.21 J/m²."]}, "run_times": {"this_property": ["The learned potential PET-OMat, first guess at the structure, which DFT may not use (28 atoms): 9 s on 4 vCPUs (Intel Xeon).", "The learned potential PET-OMat, screening and relaxations of candidate slabs, 4 runs (at most 128 atoms): from 92 s (1 face) to 13 min (13 faces) on 16 vCPUs, summing to 23 min.", "r²SCAN relaxation in a fixed cell, 10 runs (6 k-points, cell with vacuum): from 18 s (28 atoms, 4 steps) to 91 s (84 atoms, 9 steps) on 16 vCPUs, summing to 7.2 min.", "r²SCAN single point, 8 runs: from 22 s (28 atoms, 4 k-points, cell with vacuum) to 79 s (28 atoms, 12 k-points, cell with vacuum) on 4 vCPUs, summing to 5.4 min.", "r²SCAN single point, 10 runs (cell with vacuum): from 13 s (28 atoms, 12 k-points) to 76 s (84 atoms, 8 k-points) on 16 vCPUs (AMD EPYC), summing to 6.0 min.", "r²SCAN single point with band energies, 5 runs (cell with vacuum): from 43 s (56 atoms, 12 k-points, bands at 16 k-points) to 2.1 min (84 atoms, 8 k-points, bands at 14 k-points) on 16 vCPUs (AMD EPYC), summing to 7.7 min.", "r²SCAN single point with band energies, 2 runs (28 atoms, bands at 1 k-point): 16 s (12 k-points) and 20 s (18 k-points) on 4 vCPUs (AMD EPYC).", "HSE06 single point with band energies (28 atoms, 12 k-points, bands at 4 k-points): 23 s on 32 vCPUs (AMD EPYC).", "HSE06 single point, 5 runs (cell with vacuum): from 26 s (28 atoms, 4 k-points) to 97 s (56 atoms, 4 k-points) on 16 vCPUs (AMD EPYC), summing to 4.3 min.", "Together these used 13 vCPU-hours.", "These runs were for 5 cuts of its faces together."]}}